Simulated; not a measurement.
{"series": "Wet etching by peracetic acid, as an oxidant, with 3 further water molecules: Ge–GeH₃, with H or GeH₃ on the centre", "what_changes": "the number of GeH₃ groups on the centre", "about": "These values are gathered from the members' own records, and the series may have further members that aren't given here. A pair of members is compared in the methods that have both. The methods disagree on it if two put it in opposite orders, each by more than any stated margin, and it's otherwise too close to tell if one is within that margin. Signs are counted likewise. A percentage is null where the mean size is within the margin. Agreement between methods doesn't show that they're right.", "quantities": [{"quantity": "the free-energy barrier at 25 °C, in kJ/mol, as the largest rise from the separate reactants, their complex or an intermediate", "methods_and_checks": ["Each cluster is a free molecule, whose name gives the bond that breaks after a dash, or as atoms 1 and 2 of its SMILES, and one step's rate isn't a film's etch rate. The functionals' values are def2-TZVPD single points by PySCF 2.15.1, in SMD water unless another continuum is named, on B3LYP-D4's structures, which a learned potential proposed, and with B3LYP-D4's vibrations. Any CCSD(T) is Psi4 1.11's DLPNO, with MP2's correction to the basis limit and ωB97M-V's solvation. The separate reactants are the cluster alone, and the etchant with its waters, each at 1 mol/L but for water, which is pure. Every method's barrier is along the path whose top is the lowest found by ωB97M-V, though it may start from a minimum beside that path, and every method's highest free energy is on that same path, which needn't be the lowest by the other methods. These calculations missed their check against measurements. ωB97M-V's barriers are 13 kJ/mol (17%) off on average for molecules in water, and order 49 of 53 clearly different pairs rightly, but its differences are about as far off as the measured ones are large. Against films' etch rates it's 27 kJ/mol (30%) off for Si, Ge and their compounds, and 44 (54%) too low for metals' oxides. It orders only 24 of 35 clear pairs of films rightly, and wrongly makes nitride faster than silica in dilute HF, and Ge slower than Si in H₂O₂.", "In our oxidations by peroxides, ωB97M-V is on average 14 kJ/mol (about 12% of the barrier) above CCSD(T) at 100 highest saddles whose O–O is over 1.7 Å, by up to 49, but on average level with it at 292 shorter ones. So a barrier with a long O–O is probably too high, and its choice between two mechanisms with unlike O–O lengths is unreliable.", "The products' complex is the lowest oxidised form that was found, which may lie further steps beyond the last saddle."], "members": [{"member": "GeH₃–GeH₃", "note": "Oxidation in one step. Its record lists a doubt.", "ωB97M-V": 153.6, "PBE0-D3(BJ)": 132.7, "r²SCAN-D4": 95.5, "LC-ωPBE-D3(BJ)": 180.1, "ωB97M-V in C-PCM": 164.0}, {"member": "GeH₂(GeH₃)–GeH₃", "note": "Oxidation in one step.", "ωB97M-V": 146.5, "PBE0-D3(BJ)": 124.6, "r²SCAN-D4": 87.1, "LC-ωPBE-D3(BJ)": 172.4, "ωB97M-V in C-PCM": 161.0}, {"member": "GeH(GeH₃)₂–GeH₃", "note": "Oxidation in one step. Its record lists a doubt.", "ωB97M-V": 147.5, "PBE0-D3(BJ)": 126.7, "r²SCAN-D4": 89.4, "LC-ωPBE-D3(BJ)": 173.7, "ωB97M-V in C-PCM": 162.6}, {"member": "Ge(GeH₃)₃–GeH₃", "note": "Oxidation in one step. Its record lists a doubt.", "ωB97M-V": 150.0, "PBE0-D3(BJ)": 130.0, "r²SCAN-D4": 94.1, "LC-ωPBE-D3(BJ)": 176.0, "ωB97M-V in C-PCM": 173.4}], "agreement": {"margin": 4.0, "all methods": {"on_each_member's_sign": {"agree": 4, "disagree": 0}, "on_each_pair's_order": {"agree": 0, "disagree": 1, "too_close_to_tell": 5}}, "PBE0-D3(BJ) against ωB97M-V": {"on_each_member's_sign": {"agree": 4, "disagree": 0}, "on_each_pair's_order": {"agree": 2, "disagree": 0, "too_close_to_tell": 4}, "mean_difference": -20.9, "mean_absolute_difference_as_percent_of_the_mean_size": 14.0, "mean_absolute_difference_in_changes_between_members_as_percent_of_their_mean_size": null}, "r²SCAN-D4 against ωB97M-V": {"on_each_member's_sign": {"agree": 4, "disagree": 0}, "on_each_pair's_order": {"agree": 2, "disagree": 0, "too_close_to_tell": 4}, "mean_difference": -57.9, "mean_absolute_difference_as_percent_of_the_mean_size": 38.7, "mean_absolute_difference_in_changes_between_members_as_percent_of_their_mean_size": null}, "LC-ωPBE-D3(BJ) against ωB97M-V": {"on_each_member's_sign": {"agree": 4, "disagree": 0}, "on_each_pair's_order": {"agree": 2, "disagree": 0, "too_close_to_tell": 4}, "mean_difference": 26.1, "mean_absolute_difference_as_percent_of_the_mean_size": 17.5, "mean_absolute_difference_in_changes_between_members_as_percent_of_their_mean_size": null}, "ωB97M-V in C-PCM against ωB97M-V": {"on_each_member's_sign": {"agree": 4, "disagree": 0}, "on_each_pair's_order": {"agree": 0, "disagree": 0, "too_close_to_tell": 6}, "mean_difference": 15.9, "mean_absolute_difference_as_percent_of_the_mean_size": 10.6, "mean_absolute_difference_in_changes_between_members_as_percent_of_their_mean_size": null}}}, {"quantity": "the path's highest free energy above the separate reactants at 25 °C, in kJ/mol", "methods_and_checks": ["Each cluster is a free molecule, whose name gives the bond that breaks after a dash, or as atoms 1 and 2 of its SMILES, and one step's rate isn't a film's etch rate. The functionals' values are def2-TZVPD single points by PySCF 2.15.1, in SMD water unless another continuum is named, on B3LYP-D4's structures, which a learned potential proposed, and with B3LYP-D4's vibrations. Any CCSD(T) is Psi4 1.11's DLPNO, with MP2's correction to the basis limit and ωB97M-V's solvation. The separate reactants are the cluster alone, and the etchant with its waters, each at 1 mol/L but for water, which is pure. Every method's barrier is along the path whose top is the lowest found by ωB97M-V, though it may start from a minimum beside that path, and every method's highest free energy is on that same path, which needn't be the lowest by the other methods. These calculations missed their check against measurements. ωB97M-V's barriers are 13 kJ/mol (17%) off on average for molecules in water, and order 49 of 53 clearly different pairs rightly, but its differences are about as far off as the measured ones are large. Against films' etch rates it's 27 kJ/mol (30%) off for Si, Ge and their compounds, and 44 (54%) too low for metals' oxides. It orders only 24 of 35 clear pairs of films rightly, and wrongly makes nitride faster than silica in dilute HF, and Ge slower than Si in H₂O₂.", "In our oxidations by peroxides, ωB97M-V is on average 14 kJ/mol (about 12% of the barrier) above CCSD(T) at 100 highest saddles whose O–O is over 1.7 Å, by up to 49, but on average level with it at 292 shorter ones. So a barrier with a long O–O is probably too high, and its choice between two mechanisms with unlike O–O lengths is unreliable.", "The products' complex is the lowest oxidised form that was found, which may lie further steps beyond the last saddle."], "members": [{"member": "GeH₃–GeH₃", "ωB97M-V": 153.6, "PBE0-D3(BJ)": 132.7, "r²SCAN-D4": 95.5, "LC-ωPBE-D3(BJ)": 180.1, "ωB97M-V in C-PCM": 164.0}, {"member": "GeH₂(GeH₃)–GeH₃", "ωB97M-V": 146.5, "PBE0-D3(BJ)": 124.6, "r²SCAN-D4": 87.1, "LC-ωPBE-D3(BJ)": 172.4, "ωB97M-V in C-PCM": 161.0}, {"member": "GeH(GeH₃)₂–GeH₃", "ωB97M-V": 147.5, "PBE0-D3(BJ)": 126.7, "r²SCAN-D4": 89.4, "LC-ωPBE-D3(BJ)": 173.7, "ωB97M-V in C-PCM": 162.6}, {"member": "Ge(GeH₃)₃–GeH₃", "ωB97M-V": 150.0, "PBE0-D3(BJ)": 130.0, "r²SCAN-D4": 94.1, "LC-ωPBE-D3(BJ)": 176.0, "ωB97M-V in C-PCM": 173.4}], "agreement": {"margin": 4.0, "all methods": {"on_each_member's_sign": {"agree": 4, "disagree": 0}, "on_each_pair's_order": {"agree": 0, "disagree": 1, "too_close_to_tell": 5}}, "PBE0-D3(BJ) against ωB97M-V": {"on_each_member's_sign": {"agree": 4, "disagree": 0}, "on_each_pair's_order": {"agree": 2, "disagree": 0, "too_close_to_tell": 4}, "mean_difference": -20.9, "mean_absolute_difference_as_percent_of_the_mean_size": 14.0, "mean_absolute_difference_in_changes_between_members_as_percent_of_their_mean_size": null}, "r²SCAN-D4 against ωB97M-V": {"on_each_member's_sign": {"agree": 4, "disagree": 0}, "on_each_pair's_order": {"agree": 2, "disagree": 0, "too_close_to_tell": 4}, "mean_difference": -57.9, "mean_absolute_difference_as_percent_of_the_mean_size": 38.7, "mean_absolute_difference_in_changes_between_members_as_percent_of_their_mean_size": null}, "LC-ωPBE-D3(BJ) against ωB97M-V": {"on_each_member's_sign": {"agree": 4, "disagree": 0}, "on_each_pair's_order": {"agree": 2, "disagree": 0, "too_close_to_tell": 4}, "mean_difference": 26.1, "mean_absolute_difference_as_percent_of_the_mean_size": 17.5, "mean_absolute_difference_in_changes_between_members_as_percent_of_their_mean_size": null}, "ωB97M-V in C-PCM against ωB97M-V": {"on_each_member's_sign": {"agree": 4, "disagree": 0}, "on_each_pair's_order": {"agree": 0, "disagree": 0, "too_close_to_tell": 6}, "mean_difference": 15.9, "mean_absolute_difference_as_percent_of_the_mean_size": 10.6, "mean_absolute_difference_in_changes_between_members_as_percent_of_their_mean_size": null}}}, {"quantity": "the free energy of the whole reaction with the neutral reagent, between separate molecules with no explicit water at 25 °C, in kJ/mol", "methods_and_checks": ["Each cluster is a free molecule, whose name gives the bond that breaks after a dash, or as atoms 1 and 2 of its SMILES, and one step's rate isn't a film's etch rate. The functionals' values are def2-TZVPD single points by PySCF 2.15.1, in SMD water unless another continuum is named, on B3LYP-D4's structures, which a learned potential proposed, and with B3LYP-D4's vibrations. Any CCSD(T) is Psi4 1.11's DLPNO, with MP2's correction to the basis limit and ωB97M-V's solvation. The separate reactants are the cluster alone, and the etchant with its waters, each at 1 mol/L but for water, which is pure.", "Against eight measured equilibria, ωB97M-V's net reactions are 28 kJ/mol (109%) too favourable for the four in which HF replaces a borate's OH, and 6 (47%) off on average for the rest."], "members": [{"member": "GeH₃–GeH₃", "ωB97M-V": -350.0, "PBE0-D3(BJ)": -331.4, "r²SCAN-D4": -333.1, "LC-ωPBE-D3(BJ)": -349.0, "CCSD(T)": -353.9, "ωB97M-V in C-PCM": -342.4}, {"member": "GeH₂(GeH₃)–GeH₃", "ωB97M-V": -344.9, "PBE0-D3(BJ)": -326.2, "r²SCAN-D4": -328.3, "LC-ωPBE-D3(BJ)": -344.0, "CCSD(T)": -348.1, "ωB97M-V in C-PCM": -336.4}, {"member": "GeH(GeH₃)₂–GeH₃", "ωB97M-V": -338.7, "PBE0-D3(BJ)": -320.1, "r²SCAN-D4": -322.8, "LC-ωPBE-D3(BJ)": -337.6, "CCSD(T)": -341.5, "ωB97M-V in C-PCM": -329.8}, {"member": "Ge(GeH₃)₃–GeH₃", "ωB97M-V": -332.3, "PBE0-D3(BJ)": -313.3, "r²SCAN-D4": -316.9, "LC-ωPBE-D3(BJ)": -330.0, "ωB97M-V in C-PCM": -323.9}], "agreement": {"margin": 4.0, "all methods": {"on_each_member's_sign": {"agree": 4, "disagree": 0}, "on_each_pair's_order": {"agree": 6, "disagree": 0}}, "PBE0-D3(BJ) against ωB97M-V": {"on_each_member's_sign": {"agree": 4, "disagree": 0}, "on_each_pair's_order": {"agree": 6, "disagree": 0}, "mean_difference": 18.7, "mean_absolute_difference_as_percent_of_the_mean_size": 5.5, "mean_absolute_difference_in_changes_between_members_as_percent_of_their_mean_size": 2.2}, "r²SCAN-D4 against ωB97M-V": {"on_each_member's_sign": {"agree": 4, "disagree": 0}, "on_each_pair's_order": {"agree": 6, "disagree": 0}, "mean_difference": 16.2, "mean_absolute_difference_as_percent_of_the_mean_size": 4.7, "mean_absolute_difference_in_changes_between_members_as_percent_of_their_mean_size": 8.8}, "LC-ωPBE-D3(BJ) against ωB97M-V": {"on_each_member's_sign": {"agree": 4, "disagree": 0}, "on_each_pair's_order": {"agree": 6, "disagree": 0}, "mean_difference": 1.32, "mean_absolute_difference_as_percent_of_the_mean_size": 0.4, "mean_absolute_difference_in_changes_between_members_as_percent_of_their_mean_size": 7.3}, "ωB97M-V in C-PCM against ωB97M-V": {"on_each_member's_sign": {"agree": 4, "disagree": 0}, "on_each_pair's_order": {"agree": 6, "disagree": 0}, "mean_difference": 8.35, "mean_absolute_difference_as_percent_of_the_mean_size": 2.4, "mean_absolute_difference_in_changes_between_members_as_percent_of_their_mean_size": 6.7}, "CCSD(T) against ωB97M-V": {"on_each_member's_sign": {"agree": 3, "disagree": 0}, "on_each_pair's_order": {"agree": 3, "disagree": 0}, "mean_difference": -3.3, "mean_absolute_difference_as_percent_of_the_mean_size": 1.0, "mean_absolute_difference_in_changes_between_members_as_percent_of_their_mean_size": 9.7}}}]}